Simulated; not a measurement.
{"formula": "KMgRhF6", "space_group": "Imma", "property": "electric field gradients and quadrupole couplings", "method": {"name": "r²SCAN", "program": "dft", "known_error": "In our tests on 74 crystals, 83 quadrupole couplings of various elements lay typically 10% from the measured ones, and within 25% four times in five, though small ones can be far off."}, "notes": ["The gradients are for atoms at rest. Vzz is the tensor's principal value of largest size. A coupling is the size of eQVzz/h, for the isotope's tabulated quadrupole moment Q (Stone, IAEA, INDC(NDS)-0833, 2021). A site's number counts its element's sites in the structure's order.", "The remaining notes are on the crystal's structure and ground state.", "In our tests on compounds of Rh, Ir, Pd, Pt or Au with oxygen or a halogen, the gap in r²SCAN was typically 30 to 50% narrower than HSE06's, which may itself be too wide."], "caution": "Some of these results are doubtful; see the notes after them.", "values": {"sites": {"K": {"Vzz_1e21_V_per_m2": 0.76, "asymmetry": 0.89, "isotope": "39K", "quadrupole_coupling_size_MHz": 1.11, "highest_NQR_line_MHz": 0.622}, "Mg": {"Vzz_1e21_V_per_m2": -1.86, "asymmetry": 0.02, "Vzz_axis": "towards a neighbouring F", "isotope": "25Mg", "quadrupole_coupling_size_MHz": 8.94, "highest_NQR_line_MHz": 2.68}, "Rh": {"Vzz_1e21_V_per_m2": 4.72, "asymmetry": 0.35}, "F1": {"Vzz_1e21_V_per_m2": 2.95, "asymmetry": 0.75}, "F2": {"Vzz_1e21_V_per_m2": 15.7, "asymmetry": 0.79}, "F3": {"Vzz_1e21_V_per_m2": 14.3, "asymmetry": 0.22}}}, "structure": {"cell": {"a": 7.186, "b": 7.187, "c": 10.414}, "sites": [["K", "4e", 0, 0.25, 0.5722], ["Mg", "4c", 0.25, 0.25, 0.25], ["Rh", "4a", 0, 0, 0], ["F", "4e", 0, 0.25, 0.3105], ["F", "4e", 0, 0.25, 0.9189], ["F", "16j", 0.2074, 0.0524, 0.1189]], "relaxed_in": "r²SCAN", "starting_structure": "a calculated one from the Alexandria database"}, "ground_state": {"method": "r²SCAN", "program": "dft", "energy_above_hull_meV_per_atom": 16, "magnetic_order": "none"}, "notes_on_the_results": {"notes": ["Among the atoms of Mg, Vzz lies along 2 different directions.", "Where the asymmetry is near 1, Vzz's sign and axis say little."]}, "run_times": {"this_property": ["r²SCAN single point with electric field gradients (18 atoms, 144 k-points): 16 s on 4 vCPUs (Intel Xeon)."]}}